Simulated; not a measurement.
{"formula": "BaGe(BO3)2", "space_group": "R-3", "property": "band gap under pressure", "method": {"name": "r²SCAN, from cells of slightly less and more volume with the shape and atoms relaxed, at 0 K", "program": "dft", "known_error": "In our tests of r²SCAN on nine mostly stiff crystals without moments, the gap's dE/d ln V was on average 1.0 eV from the measured one and its dE/dP 7 meV per GPa, though a soft crystal's error per GPa can be many times that."}, "notes": ["The remaining notes are on the crystal's structure and ground state.", "The gap in r²SCAN is typically 20 to 30% too narrow, by our tests."], "caution": "Some of these results are doubtful; see the notes after them.", "values": {"gap_slope_with_pressure_meV_per_GPa": null, "gap_slope_with_log_volume_eV": null, "least_direct_gap_slope_with_log_volume_eV": null, "hydrostatic_bulk_modulus_GPa": 111}, "structure": {"cell": {"a": 4.852, "c": 17.273}, "sites": [["Ba", "3a", 0, 0, 0], ["Ge", "3b", 0, 0, 0.5], ["B", "6c", 0, 0, 0.2253], ["O", "18f", 0.0193, 0.4318, 0.8974]], "relaxed_in": "r²SCAN", "starting_structure": "a calculated one from the Open Quantum Materials Database"}, "ground_state": {"method": "r²SCAN", "program": "dft", "energy_above_hull_meV_per_atom": 30, "band_gap_eV": 4.97, "magnetic_order": "none"}, "notes_on_the_results": {"notes": ["With 2% less and more volume (steps of 0.02 in ln V), and the shape and atoms relaxed, the pressure changes by +2.28 and −2.16 GPa, which is a bulk modulus of 111 GPa. Each 1% of volume changes a by 0.12% and c by 0.76%.", "The r²SCAN gap changes by +39 meV when squeezed and by −82 meV when stretched. Those make no single slope. The squeezed side alone gives a dE/d ln V of −1.96 eV and the stretched side −4.10, and neither counts as a result.", "The least direct gap changes by −8 meV when squeezed and by −35 meV when stretched. Those make no single slope. The squeezed side alone gives a dE/d ln V of 0.40 eV and the stretched side −1.77, and neither counts as a result."]}, "run_times": {"this_property": ["r²SCAN relaxation in a fixed cell, 7 runs (10 atoms, 320 k-points): from 6 s (1 step) to 14 s (5 steps) on 16 vCPUs (AMD EPYC), summing to 63 s.", "r²SCAN single point with band energies, 3 runs (10 atoms, 81 k-points): from 9 s to 14 s (both of those: bands at 53 k-points) on 4 vCPUs (AMD EPYC), summing to 32 s.", "Together these used 19 vCPU-minutes."]}}